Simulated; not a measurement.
{"material": "amorphous In₈₀Sn₂₀ oxide", "nominal_atomic_percent": {"In": 30.77, "O": 61.54, "Sn": 7.69}, "how_its_cells_were_made": "The learned potential PET-MAD-S 1.6 cooled 6 melts of about 98 atoms (starting temperature 3300 to 4200 K) at 72 to 240 K/ps, with its pressure corrected to DFT's, to 45% of their starting temperature, and then to 300 K in a few ps. VASP, in r²SCAN+rVV10 without spin, then relaxed each glass's atoms and volume at 0 K. Springs kept the hot anions from pairing. So fast a quench leaves more disorder than a real glass has, and the composition may really crystallise or unmix.", "cell": "Number 4 of 6. One cell's values scatter about the glass's.", "atoms_in_the_cell": {"In": 30, "O": 59, "Sn": 7}, "structure": {"method": "A learned potential's quench, last relaxed in r²SCAN+rVV10 by our DFT code.", "cubic_cell_side_angstrom": 10.781, "positions_angstrom": {"In": [[2.21, 7.43, 5.84], [1.64, 2.52, 5.53], [2.37, 3.59, 0.21], [5.73, 2.31, 10.23], [6.76, 7.45, 9.26], [9.87, 7.37, 7.64], [0.03, 8.23, 3.14], [4.36, 4.42, 5.59], [10.6, 9.27, 10.15], [4.3, 4.67, 8.66], [10.19, 3.82, 2.36], [10.22, 0.83, 3.13], [7.61, 1.24, 1.62], [8.04, 9.61, 4.91], [7.86, 10.38, 8.97], [9.34, 1.9, 6.56], [1.04, 4.64, 8.15], [7.2, 3.41, 4.08], [10.37, 5.09, 5.24], [0.37, 10.22, 6.76], [2.13, 0.13, 0.88], [4.24, 2.4, 2.9], [7.91, 4.72, 10.64], [2.77, 7.86, 9.38], [4.9, 7.73, 3.66], [7.92, 8.48, 1.53], [3.1, 0.8, 8.54], [7.59, 6.51, 4.35], [5.06, 9.07, 6.67], [0.22, 6.36, 0.34]], "O": [[0.95, 6.51, 3.8], [7.59, 0.59, 5.94], [7.06, 6.62, 0.46], [3.55, 10.1, 10.04], [0.96, 0.33, 10.01], [3.75, 2.59, 9.48], [10.61, 0.94, 5.18], [9.48, 9.07, 6.31], [2.95, 1.95, 1.33], [10.73, 3.5, 6.72], [6.43, 8.24, 5.12], [0.9, 10.15, 2.58], [2.78, 3.98, 6.93], [9.45, 5.19, 1.06], [1.2, 9.09, 4.96], [7.8, 3.21, 6.29], [5.4, 2.47, 4.93], [6.69, 1.36, 8.63], [3.42, 8.02, 7.45], [5.99, 8.87, 2.25], [8.23, 2.62, 10.74], [5.75, 4.43, 10.38], [6.85, 9.27, 10.57], [1.25, 4.9, 1.52], [6.3, 5.11, 5.28], [8.42, 10.43, 2.87], [0.66, 3.2, 9.73], [8.8, 4.86, 3.83], [6.64, 9.03, 7.9], [4.66, 7.58, 10.49], [5.61, 6.19, 7.87], [9.07, 0.07, 0.06], [8.75, 2.33, 3.11], [6.21, 2.8, 2.32], [9.94, 8.13, 1.18], [8.8, 8.0, 3.6], [3.55, 7.03, 2.16], [8.06, 5.57, 8.78], [4.58, 0.37, 7.05], [1.73, 0.98, 7.06], [9.62, 0.84, 8.32], [3.88, 4.51, 1.53], [8.91, 8.45, 9.19], [6.05, 6.09, 2.89], [1.47, 8.1, 0.15], [0.03, 1.96, 1.41], [3.16, 3.83, 4.0], [2.62, 5.44, 9.54], [2.79, 1.27, 4.2], [8.67, 6.16, 6.26], [3.59, 6.29, 4.8], [5.74, 0.72, 0.76], [10.7, 6.09, 9.14], [5.56, 3.57, 7.43], [3.56, 10.0, 2.11], [0.82, 8.78, 8.23], [0.7, 6.25, 6.6], [0.56, 3.64, 4.08], [3.87, 9.08, 4.89]], "Sn": [[5.03, 9.57, 0.62], [10.15, 1.71, 10.22], [5.14, 6.03, 1.08], [2.56, 5.47, 2.99], [2.58, 10.17, 3.89], [7.15, 4.99, 7.13], [6.07, 1.69, 6.71]]}}, "density": {"method": "The volume that VASP's r²SCAN+rVV10 gave after the learned potential's quench.", "known_error": "It was 4% from the measured density (root mean square) in 45 oxide glasses and dense films.", "g_per_cm3": 6.92}, "thermal_conductivity": {"method": "Calculated by the harmonic theory of Allen and Feldman, in r²SCAN+rVV10 without spin, by our plane-wave PAW DFT code. That relaxed the cell's atoms again at its volume, to 0.003 eV/Å, and found its force constants by perturbation theory, at 500 eV and Γ. They were interpolated to 4×4×4 wavevectors, with the long-ranged forces of the Born charges. A mode's diffusivity sums its couplings to the others by the heat flux, and we gave that sum's delta function a Gaussian's standard deviation of 1 meV, which is four spacings of the lower half of the modes. The modes have Bose–Einstein statistics, and the structure is frozen at every temperature. Anharmonicity, the long free paths of sound waves, any electrons' heat and a film's interfaces are left out.", "known_error": "It usually reads low, and it failed its check on films. For about 55 bulk oxide glasses at room temperature, it gave a median 0.8 of the measured value, and 0.65 to 1.1 for eight in ten. About a quarter of those were measured as diffusivities, which we multiplied by our own heat capacities. For 19 oxide and nitride films the median was 0.8 too, but that range was 0.5 to 1.6, and it predicted the changes between one laboratory's films no better than assuming none. In–Zn and In–Ga–Zn oxides read 0.45 to 0.75, and no oxide of Hf or Zr could be checked. Other temperatures are nearly unchecked, and the cold values can be much lower still, as Si₃N₄'s was at 100 K.", "at_300_k_w_per_m_k": 0.839, "along_x_y_and_z_at_300_k_w_per_m_k": [0.846, 0.838, 0.835], "by_temperature_w_per_m_k": {"100 K": 0.477, "150 K": 0.625, "200 K": 0.725, "250 K": 0.793, "300 K": 0.839, "400 K": 0.895, "500 K": 0.924, "600 K": 0.942}}, "dielectric_response": {"method": "Perturbation theory in r²SCAN+rVV10 by our DFT code, on a shifted 2×2×2 mesh, with the ions' part from the harmonic modes at Γ. One soft mode can dominate that part in a cell.", "known_error": "These weren't themselves checked against measurements. In 356 oxide cells both constants were a median 2% above those of a method in VASP, whose static constant erred by about 25% against measured oxides. That one was 1.6 to 1.8 times too high for five of nine films with much La or Zr, and only 0.4 to 0.6 of the four highest measured constants, those of Nb₂O₅, SrTa₂O₆, LaLuO₃ and a bismuth borate.", "electronic_dielectric_constant": 4.56, "static_dielectric_constant": 19.0, "mean_born_charges_e": {"In": 3.31, "O": -2.16, "Sn": 4.03}}, "notes_on_the_results": {"remarks": ["2 of the 6 melts showed Bragg peaks at first, and ended amorphous only when cooled again, faster."]}, "run_times": ["r²SCAN+rVV10 relaxation, perturbation theory with a field and Allen–Feldman sums in our DFT code (96 atoms): 636 s on 16 vCPUs (AMD EPYC)."]}